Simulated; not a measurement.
{"fragment": "Ti(NH3)Cl2", "formula": "TiH3NCl2", "face": "TiN(100)", "about": "Part of a network of reactions for the thermal atomic layer deposition of TiN on itself. The slab was cut from the crystal at rev-vdW-DF2's lattice (a = 4.230 Å), and is 6.4 Å thick, with its lowest 50% of atoms held and N and Ti outermost. In rev-vdW-DF2 it had the lowest surface energy of 6 endings with the film's own formula, of 6 low-index faces that aren't polar, each in its smallest cell. In rev-vdW-DF2's tests of this slab with Cl, CO and an adatom, a finer k-mesh than the energies' moved an energy of adsorption by up to 0.03 eV (1.4%), a wider cell (where the site was the same) by 0.010 eV (0.5%), and more held layers by 0.12 eV (6.2%), where the percentages are of those energies' mean size. Its low work function can bring the program's warning of density in the vacuum, but 7.5 Å more vacuum moved the energies of NH₃, NH₂ and Br by under 0.001 eV (0.1% of their binding). Vibrations are taken on a rigid slab, so by the reduced mass the stretch of a bond to one of its N, other than H's, can be a quarter or more too low.", "method": "Plane-wave PAW DFT. rev-vdW-DF2 made the structures and vibrations, from starts that learned potentials proposed, and r²SCAN+rVV10, optB88-vdW and RPBE are single points on those structures. optB88-vdW is close kin to rev-vdW-DF2, so their agreement shows little, and RPBE has no dispersion, so it binds large fragments too weakly. A star marks what is adsorbed. Each fragment is alone in its cell on a clean face, where a film that grows is crowded and rough. Energies are electronic, with no zero-point energy unless they say so. The slab is Ti48N48, with its lowest 48 atoms held, in a cell of 1.07 nm² by 25 Å, with a dipole correction. Its k-mesh is 2×2 shifted for structures and 3×3 for energies, which are extrapolated from a Gaussian smearing of 0.2 eV. Each energy had a search for lower electronic states. rev-vdW-DF2's also tested for a magnet, and the other methods have spin only where it found one. Free molecules and solids were relaxed in rev-vdW-DF2 too, in cells and meshes of their own, and each method has one cutoff for them and the slab. Atoms count as bonded within 1.22 times the sum of their covalent radii plus 0.1 Å, and hollows of different stacking aren't told apart. Wavenumbers are with the slab held still, so by the reduced mass the stretch of a bond to one of its atoms is too low, by up to about half where that atom is much the lighter.", "search": "The learned potential PET-MAD relaxed 112 starts, which were made by docking it at random sites. It then tried 64 changes to the lowest. Another learned potential relaxed 144 more starts. DFT relaxed 4 of the proposed structures.", "known_errors": ["Against 9 binding energies of H, O and small molecules on Ru, Rh and Ir, derived from measurements, the mean absolute error was 0.33 eV (29% of the mean size) in rev-vdW-DF2, 0.49 (43%) in r²SCAN+rVV10, 0.33 (29%) in optB88-vdW and 0.29 (25%) in RPBE. In rev-vdW-DF2, all of them were too strong. RPBE's error is mostly that of NH₃ and two alkanes, which it binds too weakly or not at all. In rev-vdW-DF2, 7 differences between them of over 0.2 eV (0.61 on average) were 25% off, and 100% had the right sign. So rev-vdW-DF2 missed our pass mark (0.2 eV and 25%, with differences under 50% off and 85% right in sign). Trends between faces are barely tested. No measured case had a halogen, a precursor or a large ligand, or was on Mo or a compound.", "In all 26 whole reactions that were checked against tabulated enthalpies (of metal halides, carbonyls and RuO₄), all four methods put the way from the gaseous precursor to the film too far uphill, by a mean 1.6 to 1.9 eV a molecule (47% to 57% of the mean size). Their spread doesn't show this error, and how it's shared among the steps is unknown.", "A random 75 early fragments were searched again, about three times as hard and from another seed. In rev-vdW-DF2 that found a state over 0.1 eV lower (3% of a mean formation energy) in 6 of them, by at most 0.8 eV. The larger ones among them had had about 50 to 65 starts on PET-MAD, where later ones have 112."], "formation_energy_eV": {"reaction": "Ti(solid) + 2 HCl(g) + NH3(g) → Ti(NH3)Cl2* + H2(g)", "rev-vdW-DF2": -4.69, "r²SCAN+rVV10": -5.14, "optB88-vdW": -4.97, "RPBE": -3.37, "range": "1.77 eV, 39% of their mean size (0.45 eV without RPBE)", "signs": "agree"}, "in_rev-vdW-DF2": {"bonded": "Ti to 1 N and 4 Ti; Cl to 1 Ti (×2)", "bonds_to_the_slab_Å": {"Ti1–N(s)": [1.94], "Ti1–Ti(s)": [2.79, 3.0, 3.0, 3.26], "Cl2–Ti(s)": [2.6], "Cl3–Ti(s)": [2.6]}, "own_bonds_Å": {"Ti1–Cl2": 2.35, "Ti1–Cl3": 2.35, "Ti1–N4": 2.26, "N4–H5": 1.02, "N4–H6": 1.02, "N4–H7": 1.03}, "bader_charge_e": -0.03, "bader_charges_e": {"Ti1": 1.34, "Cl2": -0.7, "Cl3": -0.7, "N4": -1.07, "H5": 0.38, "H6": 0.38, "H7": 0.36}, "work_function_eV": {"clean": 3.17, "with_it": 2.97}, "d_band_centre_of_the_bonded_atoms_when_clean_eV": 0.79, "largest_move_of_a_slab_atom_Å": 0.13, "wavenumbers_cm-1": "54 72 83 88 131 134 152 169 173 246 288 365 369 517 542 1152 1583 1590 3299 3418 3461", "structure_Å": "Ti1 0.00 0.00 1.97; Cl2 2.28 0.10 2.54; Cl3 -2.14 -0.79 2.54; N4 -0.30 1.47 3.66; H5 -1.23 1.90 3.59; H6 0.39 2.22 3.60; H7 -0.22 1.04 4.59; Ti(s) -2.08 -0.74 -0.06; Ti(s) -0.37 1.87 -0.08; Ti(s) 2.21 0.12 -0.06; Ti(s) 0.49 -2.46 -0.11; N(s) 0.06 -0.30 0.06"}, "run_times": ["a search for a fragment's poses with the learned potential PET-MAD (103 atoms): 315 s on 16 vCPUs (AMD EPYC).", "relaxations with a learned potential, and not DFT (103 atoms): 13 s on one shared H100.", "rev-vdW-DF2 relaxation of a slab, 5 runs (96 to 103 atoms): 72 to 567 s each on 16 vCPUs (AMD EPYC, Intel Xeon).", "rev-vdW-DF2 single point on a slab, with a search for lower electronic states, 3 runs (96 to 103 atoms): 53 to 339 s each on 16 vCPUs (AMD EPYC, Intel Xeon).", "r²SCAN+rVV10 single point on a slab, with a search for lower electronic states, 2 runs (96 to 103 atoms): 141 to 291 s each on 16 vCPUs (AMD EPYC, Intel Xeon).", "optB88-vdW single point on a slab, with a search for lower electronic states, 2 runs (96 to 103 atoms): 53 to 66 s each on 16 vCPUs (AMD EPYC).", "RPBE single point on a slab, with a search for lower electronic states, 2 runs (96 to 103 atoms): 50 to 125 s each on 16 vCPUs (AMD EPYC, Intel Xeon).", "rev-vdW-DF2 force constants of an adsorbate by finite differences in the DFT code, 2 runs (103 atoms): 309 to 355 s each on 16 vCPUs (AMD EPYC)."]}